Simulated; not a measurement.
{"formula": "Ta3N5", "space_group": "Cmcm", "property": "the gap's shift by zero-point motion and by warming, and its slope", "method": {"name": "the gap with temperature, starting from the crystal as relaxed in r²SCAN", "program": "VASP 6.6.1; our DFT code; the learned potential PET-OMAD; the learned potential PET-MAD", "settings": {"functional": "r2SCAN"}, "run_in": "r²SCAN", "by_quantity": ["band gap: r²SCAN's gap plus its shift to 300 K, by r²SCAN's harmonic phonons, and in part a learned potential's expansion of a structure that it relaxed and DFT didn't", "slope of the gap with temperature, zero-point shift of the gap: r²SCAN's harmonic phonons, and in part a learned potential's expansion of a structure that it relaxed and DFT didn't"], "in_general": "Second-order perturbation theory (Allen, Heine and Cardona, non-adiabatic) shifts the ground state's band edges by PBEsol's or r²SCAN's harmonic phonons, corrected for long polar waves. Thermal expansion comes from a learned potential, which relaxes the crystal itself, and its effect from the ground state's method. Anharmonicity, spin–orbit coupling and excitons are omitted. PBE's zero-point shifts mostly lie within 25% of measured ones (Miglio and others, 2020), and slopes are usually too gentle. A run that names no functional takes r²SCAN where the tool allows that for the crystal, and otherwise PBEsol. In our tests on 15 crystals, r²SCAN's zero-point shifts were 40% over measured ones at the median. PBEsol's shifts are ABINIT's or Quantum ESPRESSO 7.5's, with our own pseudopotentials. r²SCAN's are VASP's, from displaced supercells. Our scripts join the sums and work out α, the expansion, supercells' force constants and, outside ABINIT, the longest waves."}, "structure": {"cell": {"a": 3.873, "b": 10.261, "c": 10.296}, "sites": [["Ta", "4c", 0, 0.1968, 0.25], ["Ta", "8f", 0, 0.1333, 0.56], ["N", "4c", 0, 0.763, 0.25], ["N", "8f", 0, 0.047, 0.1188], ["N", "8f", 0, 0.3079, 0.0741]], "relaxed_in": "r²SCAN", "starting_structure": "a measured one from the Crystallography Open Database"}, "values": {"zero-point_shift_of_the_gap_with_r²SCAN's_phonons_in_meV": -156, "shift_of_the_gap_at_300_K_from_the_static_crystal's_with_r²SCAN's_phonons_in_meV": -168, "change_of_the_gap_with_temperature_near_300_K_with_r²SCAN's_phonons_in_meV/K": -0.095, "change_of_the_gap_with_temperature_near_300_K_at_a_fixed_lattice_with_r²SCAN's_phonons_in_meV/K": -0.055, "zero-point_shift_of_the_gap_at_a_fixed_lattice_with_r²SCAN's_phonons_in_meV": -148, "shift_of_the_gap_at_300_K_at_a_fixed_lattice_with_r²SCAN's_phonons_in_meV": -152, "band_gap_at_300_K_with_r²SCAN's_phonons_in_eV": 1.43, "Fröhlich_coupling_α_of_the_more_strongly_coupled_carrier_with_r²SCAN's_phonons": 0.8}, "notes_on_the_results": {"notes": ["The gap with temperature, by the non-adiabatic theory of Allen, Heine and Cardona in VASP, with r²SCAN's electrons and harmonic phonons in the ground state's own cell. Between the ground state's band edges this calculation has a gap of 1.58 eV.", "At a fixed lattice, zero-point motion moves the valence edge (at a point near k = (0.29, 0, 0)) by +83 meV and the conduction edge (at the zone-boundary point k = (0, 1, 0)) by −65, and so the gap by −148. At 300 K these are +90, −62 and −152 meV.", "For comparison, the long-range field of polar phonons alone would bind a hole by 69 meV (α = 0.8, with ⟨√m⟩² = 0.6 electron masses), and an electron by 71 meV (α = 0.83, with ⟨√m⟩² = 0.63 electron masses). That is Fröhlich's αħω, with ε∞ = 9.4, ε₀ = 40.8 and a mean polar phonon of 86 meV. The Born charges and ε∞ are by perturbation theory in our DFT code, with r²SCAN.", "The phonons' mean energy is 50 meV. The atoms' root mean square displacements along one axis at 0 and 300 K are, in pm: N 5.2 and 6.9; Ta 2.7 and 5.4.", "The thermal expansion is by the quasi-harmonic approximation to first order, in the learned potential PET-OMAD, on a structure that the potential relaxed and DFT didn't. Put on the ground state's own cell, it changes the volume by +0.39% at 0 K and +0.36% at 300 K, by which temperature it has changed a by +0.44%, b by −0.03% and c by −0.05%. In r²SCAN that moves the gap by −8 and −16 meV, with a slope of −0.040 meV/K near 300 K. A second learned potential, PET-MAD, gives its own expansion, likewise of a structure that it relaxed, by which the gap in r²SCAN moves by −14 and −29 meV, with a slope of −0.073 meV/K. Such potentials' expansions are typically 10 to 20% off measurement, and they often err on which axis expands more.", "In all, the gap lies −156 meV from the static crystal's at 0 K, and −168 meV at 300 K. Near 300 K it changes by −0.095 meV/K: −0.055 by vibrations and −0.040 by expansion. With r²SCAN's static gap of 1.60 eV, that leaves 1.43 eV at 300 K.", "The phonons were calculated in one supercell, of 80 atoms and with one wave vector for its electrons, and interpolated to a mesh of 20×20×8, with a correction for longer polar waves. Halving that mesh moves the shifts at 0 and 300 K by 10 and 9 meV, and the slope by 0.00 meV/K. The valence edge's shift was taken 0.06 Å⁻¹ from it, at the nearest point that the sums' meshes hold, which makes it less sure. Spin–orbit coupling is left out, which with Ta can change an edge and its shift."], "on_the_method": {"caveats": ["A second learned potential, PET-MAD, gives its own expansion, likewise of a structure that it relaxed, by which the gap in r²SCAN moves by −14 and −29 meV, with a slope of −0.073 meV/K. Such potentials' expansions are typically 10 to 20% off measurement, and they often err on which axis expands more."]}}, "run_times": {"this_calculation": ["Our DFT code, r²SCAN single point, 8 runs (16 atoms): from 7 s (80 k-points) to 15 s (180 k-points) on 4 vCPUs (AMD EPYC), summing to 75 s.", "Our DFT code, r²SCAN DFPT permittivity and Born charges with their ground state (16 atoms, 80 k-points, 448-point k-mesh for the field's response in a reduced basis): 2.2 min on 16 vCPUs (AMD EPYC).", "The learned potential PET-OMAD, relaxation, and quasi-harmonic phonons in supercells (16-atom unit cell): 4.0 min on 4 vCPUs (AMD EPYC).", "Our DFT code, r²SCAN single point with band energies, 11 runs (16 atoms, 48 k-points): from 7 s (bands at 1 k-point) to 13 s (bands at 32 k-points) on 4 vCPUs (AMD EPYC), summing to 1.9 min.", "The learned potential PET-MAD, relaxation, and quasi-harmonic phonons in supercells (16-atom unit cell): 4.2 min on 4 vCPUs (AMD EPYC)."]}}